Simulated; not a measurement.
{"formula": "SrYCu2O5", "space_group": "P4/mmm", "property": "Bader charges", "method": {"name": "r²SCAN, with Bader's analysis of the density", "program": "our DFT code", "known_error": "In our tests on over 100 crystals, our DFT code's and VASP's mean charges of an element differed by 0.01 e in the median, and by about 0.3 e at most, in perchlorates, where our DFT code's match a calculation with all the electrons."}, "notes": ["A Bader charge is not an oxidation state: in a salt it's usually smaller, and in an alloy it also counts how the atoms share the space.", "Our own script averages the atoms' charges, and gives any maximum of the density on a bond between two like atoms of a non-metal or metalloid to those atoms.", "The remaining notes are on the crystal's structure and ground state.", "r²SCAN can choose the wrong magnetic order, or give one to a crystal that really has none."], "caution": "The crystal's structure or ground state is in some doubt; see the notes after the results.", "values": {"mean_charges_e": {"Sr": 1.64, "Y": 2.24, "Cu": 1.23, "O": -1.27}, "mean_basin_volumes_Å3": {"Sr": 16.5, "Y": 11.8, "Cu": 8.8, "O": 12.2}}, "structure": {"cell": {"a": 3.814, "c": 7.358}, "sites": [["Sr", "1a", 0, 0, 0], ["Y", "1b", 0, 0, 0.5], ["Cu", "2h", 0.5, 0.5, 0.2673], ["O", "1c", 0.5, 0.5, 0], ["O", "4i", 0, 0.5, 0.3064]], "relaxed_in": "r²SCAN", "starting_structure": "a calculated one from the Alexandria database"}, "ground_state": {"method": "r²SCAN", "program": "our DFT code", "energy_above_hull_meV_per_atom": 43, "magnetic_order": "antiferromagnetic"}, "notes_on_the_results": {"notes": ["The remaining notes are on the crystal's structure and ground state.", "The Cu ions lie on a symmetry axis and, by a rough count from the net moment, may have their d level partly filled, and no run started from a Jahn–Teller distortion that alternates from ion to ion. So r²SCAN could have missed a gap that needs such a distortion, or an order of the orbitals or charges.", "Without a U, the gap in r²SCAN of a compound with moments on an open d shell can be several times too narrow."]}, "run_times": {"this_property": ["Our DFT code, r²SCAN single point with Bader charges (18 atoms, 400 k-points, spin-polarised): 21 s on 16 vCPUs (AMD EPYC)."]}}